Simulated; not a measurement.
{"formula": "Ir3Ge4", "space_group": "Pnma", "property": "relaxed structure and formation energy", "method": {"name": "r²SCAN", "program": "our DFT code", "known_error": "On alloys and other crystals with few anions or none in our tests, it missed measured formation enthalpies by 0.05 eV per atom and volumes by 1.5% on average. Its competing phases and elements may have used any of our builds. Put on one zero, their energies agreed within 0.13 meV per atom in nine of ten, but about one magnetic run in fifty ended in another state."}, "notes": ["A learned potential took the relaxation's first steps, and DFT finished it. No distortion of lower symmetry was looked for, except any that an order of spins or orbitals brings, so the crystal may be unstable against one.", "The values with spin–orbit coupling rest on a further run, with no atom moved. All the others leave it out. In our tests on six compounds, our DFT code and VASP differed by 0.01 eV per atom on average in the coupling's effect on the formation energy.", "The hull is built from a list of measured and predicted phases of these elements, in the same method. Most of those were relaxed by a learned potential and then loosely by DFT, which in a few left the potential's cell as it was.", "In our tests the cohesive energies of 22 transition metals missed by 0.4 eV per atom on average, and a compound carries its elements' errors in proportion.", "The states at the Fermi level are averaged over about 0.1 eV.", "A label such as Ir1 counts that element's sites, in the structure's order.", "The formation energy is relative to fcc Ir and diamond Ge.", "Our list of phases has no other structure of this formula, so none was compared."], "structure": {"cell": {"a": 19.535, "b": 3.83, "c": 5.97}, "sites": [["Ir", "4c", 0.0316, 0.25, 0.1904], ["Ir", "4c", 0.1762, 0.25, 0.9982], ["Ir", "4c", 0.3259, 0.25, 0.1103], ["Ge", "4c", 0.1441, 0.25, 0.3875], ["Ge", "4c", 0.2662, 0.25, 0.7086], ["Ge", "4c", 0.4096, 0.25, 0.4278], ["Ge", "4c", 0.4509, 0.25, 0.9684]], "relaxed_in": "r²SCAN", "before_relaxation": {"source": "a guess, made by putting other elements into another crystal's structure, and relaxing or resizing it with learned potentials", "space_group": "Pnma", "cell": {"a": 19.469, "b": 3.873, "c": 5.934}, "sites": [["Ir", "4c", 0.0318, 0.25, 0.1924], ["Ir", "4c", 0.1763, 0.25, 0.9941], ["Ir", "4c", 0.3262, 0.25, 0.1096], ["Ge", "4c", 0.1454, 0.25, 0.3891], ["Ge", "4c", 0.2673, 0.25, 0.7033], ["Ge", "4c", 0.4094, 0.25, 0.4261], ["Ge", "4c", 0.4509, 0.25, 0.9615]]}}, "values": {"formation_energy_eV_per_atom": -0.288, "energy_above_hull_meV_per_atom": 54, "cohesive_energy_eV_per_atom": 5.56, "band_gap_eV": 0.0, "states_at_fermi_level_per_eV_per_atom": 0.12, "unenhanced_sommerfeld_coefficient_mJ_per_K2_per_mol_of_atoms": 0.29, "density_g_per_cm3": 12.89, "volume_Å3_per_atom": 15.95, "magnetic_order": "none", "formation_energy_with_spin_orbit_eV_per_atom": -0.266, "band_gap_with_spin_orbit_eV": 0.0, "states_at_fermi_level_with_spin_orbit_per_eV_per_atom": 0.13, "dimensions_of_bonding": 3, "is_polar": false, "nearest_neighbours_Å": {"Ir–Ge": 2.4}, "neighbours": {"Ir1": "7 Ge at 2.49 to 2.73 Å and 3 Ir (1 at 3.05 and 2 at 3.22 Å)", "Ir2": "6 Ge at 2.41 to 2.58 Å and 4 Ir (1 at 3.00, 2 at 3.01 and 1 at 3.05 Å)", "Ir3": "7 Ge at 2.40 to 2.69 Å and 3 Ir (1 at 3.00 and 2 at 3.01 Å)", "Ge1": "4 Ir (2 at 2.40, 1 at 2.41 and 1 at 2.49 Å) and 4 Ge (2 at 2.71 and 2 at 2.81 Å)", "Ge2": "6 Ir at 2.47 to 2.69 Å and 2 Ge at 2.81 Å", "Ge3": "6 Ir at 2.49 to 2.73 Å and 1 Ge at 2.86 Å", "Ge4": "4 Ir (2 at 2.56, 1 at 2.57 and 1 at 2.59 Å) and 5 Ge (2 at 2.71, 2 at 2.74 and 1 at 2.86 Å)"}, "lowest_mixture_of_other_formulas": [{"formula": "Ir4Ge5", "space_group": "P-4c2", "share_of_atoms": 0.964, "formation_energy_eV_per_atom": -0.355, "structure_is_from": "the Materials Project"}, {"formula": "Ge", "share_of_atoms": 0.036}], "energy_above_that_mixture_meV_per_atom": 54}, "notes_on_the_results": {"notes": ["The relaxed crystal is itself among the listed phases, one built by analogy with a form of Ir₃Si₄.", "No lower state came from starting with parallel spins."]}, "run_times": {"relaxation_and_ground_state": ["The learned potential PET-MAD, first guess at the structure, which DFT may not use (28 atoms): 10 s on 4 vCPUs (AMD EPYC).", "Our DFT code, r²SCAN single point (28 atoms, 20 k-points, spin-polarised): 46 s on 4 vCPUs (Intel Xeon).", "Our DFT code, r²SCAN single point, 4 runs (28 atoms): from 7 s (80 k-points, light settings) to 38 s (200 k-points) on 16 vCPUs, summing to 95 s.", "Our DFT code, r²SCAN relaxation (28 atoms, 80 k-points, 7 steps): 43 s on 16 vCPUs (AMD EPYC).", "Our DFT code, r²SCAN single point with band energies (28 atoms, 120 k-points, bands at 126 k-points): 48 s on 16 vCPUs (Intel Xeon).", "Our DFT code, r²SCAN single point with density of states (28 atoms, 64 k-points, 512-point k-mesh for the density of states): 94 s on 16 vCPUs (Intel Xeon).", "Our DFT code, r²SCAN+SOC single point with density of states (28 atoms, 64 k-points, 512-point k-mesh for the density of states): 1.9 min on 16 vCPUs (Intel Xeon).", "Together these used 1.8 vCPU-hours."]}}